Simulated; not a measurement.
{"formula": "Sn5O(PO4)6", "space_group": "R-3", "property": "relaxed structure and formation energy", "method": {"name": "r²SCAN", "program": "dft", "known_error": "On oxides and halides in our tests, it missed measured formation enthalpies by 0.07 eV per atom and volumes by 1% on average. Its competing phases and elements may have used any of our builds. Put on one zero, their energies agreed within 0.13 meV per atom in nine of ten, but about one magnetic run in fifty ended in another state."}, "notes": ["A learned potential took the relaxation's first steps, and DFT finished it. No distortion of lower symmetry was looked for, except any that an order of spins or orbitals brings, so the crystal may be unstable against one.", "The values with spin–orbit coupling rest on a further run, with no atom moved. All the others leave it out.", "The hull is built from a list of measured and predicted phases of these elements, in the same method. Most of those were relaxed by a learned potential and then loosely by DFT, which in a few left the potential's cell as it was.", "A label such as Sn1 counts that element's sites, in the structure's order.", "The formation energy is relative to grey Sn, black P (measured enthalpies usually start from red P or else from white P, which lies higher) and O₂ molecules.", "Our list of phases has no other structure of this formula, so none was compared.", "The relaxed crystal is itself among the listed phases, one from the Materials Project.", "The gap in r²SCAN is typically 20 to 30% too narrow, by our tests."], "structure": {"cell": {"a": 8.389, "c": 26.364}, "sites": [["Sn", "3a", 0, 0, 0], ["Sn", "6c", 0, 0, 0.1739], ["Sn", "6c", 0, 0, 0.4287], ["P", "18f", 0.0269, 0.2939, 0.9103], ["O", "3b", 0, 0, 0.5], ["O", "18f", 0.0363, 0.8027, 0.4035], ["O", "18f", 0.0858, 0.8661, 0.7805], ["O", "18f", 0.087, 0.8587, 0.1285], ["O", "18f", 0.0848, 0.2278, 0.9566]], "relaxed_in": "r²SCAN", "before_relaxation": {"source": "a calculated one from the Materials Project", "space_group": "R-3", "cell": {"a": 8.478, "c": 26.502}, "sites": [["Sn", "3a", 0, 0, 0], ["Sn", "6c", 0, 0, 0.1731], ["Sn", "6c", 0, 0, 0.4283], ["P", "18f", 0.0283, 0.297, 0.9106], ["O", "3b", 0, 0, 0.5], ["O", "18f", 0.0393, 0.8039, 0.4026], ["O", "18f", 0.0844, 0.8674, 0.7797], ["O", "18f", 0.0862, 0.8547, 0.1284], ["O", "18f", 0.0878, 0.2308, 0.9569]]}}, "values": {"formation_energy_eV_per_atom": -2.118, "energy_above_hull_meV_per_atom": 58, "cohesive_energy_eV_per_atom": 5.11, "band_gap_eV": 3.51, "gap_is_direct": true, "least_direct_gap_eV": 3.51, "density_g_per_cm3": 3.66, "volume_Å3_per_atom": 14.88, "magnetic_order": "none", "formation_energy_with_spin_orbit_eV_per_atom": -2.115, "band_gap_with_spin_orbit_eV": 3.51, "least_direct_gap_with_spin_orbit_eV": 3.51, "dimensions_of_bonding": 3, "is_polar": false, "nearest_neighbours_Å": {"P–O": 1.51, "Sn–O": 1.88}, "neighbours": {"Sn1 and Sn2": "6 O at 2.01 to 2.06 Å [SnO₆ octahedron]", "Sn3": "4 O (1 at 1.88 and 3 at 1.94 Å) [SnO₄ tetrahedron]", "P": "4 O at 1.51 to 1.57 Å", "O1": "2 Sn at 1.88 Å (180° apart)", "O2, O3, O4 and O5": "1 P at 1.51 to 1.57 Å and 1 Sn at 1.94 to 2.06 Å (P–O–Sn 128 to 153°)"}, "shortest_distances_of_other_pairs_Å": {"Sn–Sn": 3.76}, "lowest_mixture_of_other_formulas": [{"formula": "SnP2O7", "space_group": "P-1", "share_of_atoms": 0.833, "formation_energy_eV_per_atom": -2.238, "structure_is_from": "the Materials Project"}, {"formula": "SnO2", "space_group": "P4_2/mnm", "share_of_atoms": 0.167, "formation_energy_eV_per_atom": -1.869, "structure_is_from": "the Materials Project"}], "energy_above_that_mixture_meV_per_atom": 58}, "notes_on_the_results": {"notes": ["Through their 6 O, Sn1 and Sn2 each share corners with 6 P. Through its 4 O, Sn3 shares corners with 1 Sn (Sn–O–Sn 180°) and 3 P. Through its 4 O, P shares corners with 4 Sn.", "No moments survive from a start with parallel spins.", "The band gap is direct, at Γ."]}, "run_times": {"relaxation_and_ground_state": ["The learned potential PET-MAD, first guess at the structure, which DFT may not use (36 atoms): 16 s on 4 vCPUs (AMD EPYC).", "r²SCAN single point, 3 runs (36 atoms): from 6 s (16 k-points) to 51 s (81 k-points) on 4 vCPUs, summing to 71 s.", "r²SCAN relaxation (36 atoms, 25 k-points, 6 steps): 7 s on 16 vCPUs (AMD EPYC).", "r²SCAN single point with band energies (36 atoms, 25 k-points, bands at 34 k-points): 13 s on 16 vCPUs (AMD EPYC).", "r²SCAN single point with band energies (36 atoms, 25 k-points, bands at 3 k-points): 15 s on 4 vCPUs (AMD EPYC).", "r²SCAN+SOC single point with band energies (36 atoms, 16 k-points, bands at 7 k-points): 54 s on 4 vCPUs (Intel Xeon Platinum 8488C).", "Together these used 16 vCPU-minutes."]}}